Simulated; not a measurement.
{"formula": "ScTaPd14", "space_group": "P4/mmm", "property": "Bader charges", "method": {"name": "r²SCAN, with Bader's analysis of the density", "program": "our DFT code", "known_error": "In our tests on over 100 crystals, our DFT code's and VASP's mean charges of an element differed by 0.01 e in the median, and by about 0.3 e at most, in perchlorates, where our DFT code's match a calculation with all the electrons."}, "notes": ["Sites are numbered by element in the order of the structure's list, and are given only where an element's atoms differ by 0.05 e or more.", "A Bader charge is not an oxidation state: in a salt it's usually smaller, and in an alloy it also counts how the atoms share the space.", "Our own script averages the atoms' charges, and gives any maximum of the density on a bond between two like atoms of a non-metal or metalloid to those atoms.", "Electrons between the atoms, as in an electride, count as an atom's unless the density has a maximum there.", "The values leave out spin–orbit coupling."], "structure": {"cell": {"a": 5.571, "c": 7.838}, "sites": [["Sc", "1a", 0, 0, 0], ["Ta", "1c", 0.5, 0.5, 0], ["Pd", "1b", 0, 0, 0.5], ["Pd", "1d", 0.5, 0.5, 0.5], ["Pd", "2e", 0, 0.5, 0.5], ["Pd", "2f", 0, 0.5, 0], ["Pd", "8r", 0.2529, 0.2529, 0.2453]], "relaxed_in": "r²SCAN", "starting_structure": "a calculated one from the Alexandria database"}, "values": {"mean_charges_e": {"Sc": 1.66, "Ta": 1.67, "Pd": -0.24}, "charges_of_unlike_sites_e": {"Pd1": -0.08, "Pd2": -0.02, "Pd3": -0.07, "Pd4": -0.43, "Pd5": -0.28}, "mean_basin_volumes_Å3": {"Sc": 9.5, "Ta": 12.7, "Pd": 15.8}}, "ground_state": {"method": "r²SCAN", "program": "our DFT code", "energy_above_hull_meV_per_atom": 35, "magnetic_order": "none"}, "run_times": {"this_property": ["Our DFT code, r²SCAN single point with Bader charges (16 atoms, 864 k-points): 30 s on 16 vCPUs (Intel Xeon)."]}}